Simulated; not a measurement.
{"formula": "Ca(H2SO4)2(HSO4)2", "space_group": "P-1", "property": "phonon spectrum", "method": {"name": "harmonic phonons by finite displacements in r²SCAN+rVV10", "program": "The DFT code for the forces and phonopy 4.13 for the dynamical matrices, with our own scripts for the force constants, their interpolation and the sums", "known_error": "In our tests of r²SCAN on insulators without moments, the highest optical frequency at Γ, without any longitudinal shift, was typically 1.3% from the measured one (91 crystals) and the entropy at 298 K 1.2% (62), with nine in ten within about 6 and 4%, but one soft polar mode was 30% too low. Those tests had phonopy's usual interpolation, and not this one, which hasn't been tested against measurement. It's least sure for the softest sound waves, which it can make too stiff or too soft, and so for the displacements, above all in layers, chains or molecules."}, "notes": ["The force constants are from frozen waves at 8 distinct wavevectors, on a superlattice that is at least 10 Å across. 2 further waves were calculated apart, and the interpolation doesn't use them.", "The LO–TO splitting is from Born charges and ε∞ found by perturbation theory with r²SCAN.", "The optical frequencies at Γ are without the shift of the longitudinal modes.", "The sums over the modes are given whether or not the crystal survives to each temperature, and leave out anharmonicity and thermal expansion.", "An instability between the calculated wavevectors could be missed, as could a weak one to a uniform strain.", "The Debye temperature is that of a Debye spectrum with the same mean frequency, and can lie far from the usual one, which rests on the sound waves.", "Wavevectors q are in the reciprocal axes of the conventional cell.", "The remaining notes are on the crystal's structure and ground state.", "The gap in r²SCAN+rVV10 is typically 20 to 30% too narrow, by our tests."], "caution": "Some of these results are doubtful; see the notes after them.", "structure": {"cell": {"a": 5.262, "b": 7.854, "c": 8.13, "alpha": 88.18, "beta": 73.66, "gamma": 78.32}, "sites": [["Ca", "1a", 0, 0, 0], ["H", "2i", 0.2522, 0.0333, 0.4141], ["H", "2i", 0.2896, 0.4723, 0.6553], ["H", "2i", 0.3273, 0.5304, 0.1911], ["S", "2i", 0.0806, 0.3398, 0.26], ["S", "2i", 0.4697, 0.8205, 0.2481], ["O", "2i", 0.0325, 0.754, 0.8418], ["O", "2i", 0.1468, 0.5452, 0.6054], ["O", "2i", 0.2266, 0.464, 0.1349], ["O", "2i", 0.2594, 0.2406, 0.3489], ["O", "2i", 0.2732, 0.1276, 0.7744], ["O", "2i", 0.3482, 0.8738, 0.1101], ["O", "2i", 0.273, 0.9045, 0.4202], ["O", "2i", 0.4896, 0.6325, 0.2758]], "relaxed_in": "r²SCAN+rVV10", "starting_structure": "a calculated one from the Materials Project"}, "values": {"has_imaginary_modes": false, "highest_frequency_cm-1": 3258, "optical_frequencies_at_gamma_cm-1": [49, 50, 60, 64, 71, 77, 86, 101, 101, 106, 114, 117, 123, 150, 158, 167, 170, 183, 211, 220, 240, 254, 265, 283, 404, 404, 411, 413, 432, 440, 440, 447, 539, 541, 542, 544, 556, 565, 568, 569, 579, 581, 615, 618, 698, 757, 823, 833, 882, 900, 908, 912, 920, 926, 987, 1006, 1051, 1061, 1154, 1155, 1179, 1212, 1230, 1240, 1254, 1258, 1279, 1293, 1306, 1316, 1350, 1372, 2688, 2690, 2918, 2935, 3208, 3227], "highest_longitudinal_frequency_at_gamma_cm-1": 3258, "frequencies_at_zone_boundary_cm-1": {"q = (1/2, 1/2, 1/2)": [30, 43, 45, 54, 59, 60, 64, 74, 76, 93, 95, 100, 110, 118, 119, 126, 136, 141, 169, 180, 188, 224, 228, 245, 250, 262, 294, 398, 401, 411, 412, 417, 421, 456, 461, 536, 538, 544, 544, 565, 567, 570, 574, 585, 589, 619, 623, 720, 754, 832, 838, 888, 900, 904, 910, 920, 923, 978, 983, 1072, 1073, 1157, 1164, 1168, 1176, 1241, 1256, 1263, 1272, 1294, 1300, 1305, 1310, 1367, 1386, 2720, 2766, 2910, 2942, 3209, 3219], "q = (0, 0, 1/2)": [30, 36, 47, 51, 54, 60, 69, 70, 81, 84, 88, 96, 104, 118, 120, 130, 145, 148, 164, 171, 180, 212, 227, 231, 256, 271, 300, 403, 404, 412, 413, 436, 437, 437, 451, 541, 542, 544, 544, 558, 565, 566, 571, 580, 580, 617, 621, 699, 758, 826, 832, 889, 902, 911, 914, 918, 928, 1001, 1010, 1057, 1062, 1154, 1163, 1192, 1196, 1237, 1240, 1255, 1258, 1288, 1300, 1312, 1316, 1371, 1375, 2690, 2693, 2925, 2926, 3210, 3223], "q = (0, 1/2, 0)": [31, 38, 50, 56, 60, 65, 75, 79, 87, 90, 91, 97, 107, 110, 114, 123, 138, 159, 162, 183, 184, 206, 209, 238, 253, 282, 288, 404, 407, 416, 417, 433, 438, 443, 448, 540, 542, 545, 552, 565, 566, 572, 573, 576, 576, 615, 621, 699, 758, 823, 832, 888, 894, 914, 914, 923, 926, 987, 1006, 1065, 1084, 1139, 1184, 1223, 1225, 1231, 1240, 1252, 1264, 1296, 1299, 1310, 1313, 1352, 1365, 2691, 2697, 2930, 3014, 3208, 3257], "q = (1/2, 0, 0)": [32, 42, 57, 57, 62, 70, 71, 78, 80, 85, 96, 101, 104, 113, 127, 130, 142, 164, 166, 178, 181, 206, 214, 248, 255, 270, 280, 400, 402, 411, 413, 426, 427, 452, 452, 536, 539, 541, 549, 564, 570, 576, 578, 580, 587, 614, 625, 716, 755, 833, 839, 891, 893, 911, 912, 915, 925, 978, 993, 1074, 1077, 1148, 1164, 1170, 1184, 1256, 1256, 1269, 1275, 1278, 1298, 1301, 1307, 1366, 1386, 2739, 2776, 2908, 2919, 3212, 3216], "q = (0, 1/2, 1/2)": [32, 37, 49, 57, 59, 64, 72, 80, 86, 92, 95, 98, 104, 106, 106, 123, 154, 154, 172, 176, 186, 198, 205, 247, 248, 275, 285, 404, 408, 414, 416, 429, 441, 446, 448, 540, 542, 546, 551, 560, 565, 572, 573, 575, 578, 618, 619, 699, 759, 826, 831, 886, 899, 910, 917, 920, 928, 996, 1004, 1060, 1091, 1146, 1172, 1198, 1208, 1231, 1238, 1262, 1267, 1290, 1304, 1310, 1322, 1360, 1364, 2694, 2695, 2956, 2958, 3213, 3234], "q = (1/2, 0, 1/2)": [35, 38, 48, 59, 67, 69, 79, 83, 84, 85, 97, 102, 107, 112, 124, 131, 133, 164, 166, 176, 179, 199, 218, 242, 262, 270, 283, 401, 402, 411, 412, 424, 430, 447, 457, 537, 538, 544, 545, 562, 569, 576, 579, 581, 585, 616, 625, 718, 754, 832, 838, 888, 894, 908, 912, 920, 921, 979, 986, 1068, 1081, 1154, 1157, 1172, 1186, 1250, 1255, 1267, 1273, 1285, 1296, 1304, 1305, 1371, 1387, 2728, 2790, 2904, 2927, 3212, 3216], "q = (1/2, 1/2, 0)": [41, 46, 49, 55, 60, 61, 63, 70, 79, 88, 94, 95, 110, 118, 122, 130, 141, 146, 164, 172, 189, 223, 230, 237, 254, 262, 297, 397, 400, 411, 411, 418, 422, 456, 460, 537, 538, 542, 546, 560, 570, 571, 575, 585, 588, 620, 621, 718, 754, 834, 839, 888, 900, 906, 912, 914, 926, 978, 985, 1067, 1080, 1157, 1164, 1166, 1178, 1244, 1261, 1263, 1277, 1277, 1295, 1309, 1318, 1372, 1377, 2728, 2758, 2914, 2936, 3212, 3217]}, "dispersion_cm-1": {"(ζ, 0, 0)": {"ζ = 0": [0, 0, 0, 49, 50, 62, 64, 71, 77, 87, 101, 101, 106, 114, 117, 123, 150, 158, 167, 170, 183, 211, 220, 240, 265, 281, 291, 404, 406, 411, 413, 432, 440, 444, 447, 540, 542, 544, 553, 558, 565, 568, 575, 579, 581, 615, 618, 710, 757, 833, 834, 885, 900, 910, 912, 923, 926, 1006, 1008, 1059, 1061, 1154, 1155, 1181, 1212, 1240, 1251, 1258, 1262, 1290, 1293, 1307, 1316, 1357, 1372, 2690, 2771, 2918, 2935, 3208, 3231], "ζ = 1/4*": [31, 42, 51, 54, 57, 65, 68, 71, 78, 89, 91, 99, 107, 120, 125, 134, 141, 147, 156, 175, 193, 209, 225, 234, 264, 271, 286, 402, 405, 410, 414, 428, 430, 447, 453, 538, 540, 542, 552, 560, 568, 570, 577, 579, 585, 615, 621, 713, 756, 832, 837, 888, 898, 910, 913, 918, 926, 988, 1002, 1068, 1070, 1151, 1157, 1179, 1197, 1248, 1256, 1264, 1266, 1282, 1297, 1305, 1312, 1361, 1380, 2714, 2774, 2913, 2928, 3209, 3224], "ζ = 1/2": [32, 42, 57, 57, 62, 70, 71, 78, 80, 85, 96, 101, 104, 113, 127, 130, 142, 164, 166, 178, 181, 206, 214, 248, 255, 270, 280, 400, 402, 411, 413, 426, 427, 452, 452, 536, 539, 541, 549, 564, 570, 576, 578, 580, 587, 614, 625, 716, 755, 833, 839, 891, 893, 911, 912, 915, 925, 978, 993, 1074, 1077, 1148, 1164, 1170, 1184, 1256, 1256, 1269, 1275, 1278, 1298, 1301, 1307, 1366, 1386, 2739, 2776, 2908, 2919, 3212, 3216]}, "(0, ζ, 0)": {"ζ = 0": [0, 0, 0, 49, 50, 60, 64, 71, 77, 89, 101, 101, 106, 114, 117, 123, 157, 158, 170, 177, 183, 211, 220, 240, 254, 275, 290, 404, 408, 413, 415, 439, 440, 443, 447, 540, 542, 544, 553, 561, 565, 568, 570, 579, 581, 615, 618, 699, 757, 823, 833, 886, 900, 909, 912, 925, 926, 987, 1006, 1061, 1077, 1154, 1174, 1212, 1230, 1238, 1240, 1254, 1258, 1289, 1293, 1312, 1316, 1350, 1372, 2690, 2697, 2918, 3017, 3208, 3258], "ζ = 1/4*": [20, 30, 49, 49, 54, 59, 67, 73, 79, 88, 95, 100, 106, 116, 118, 125, 138, 163, 169, 178, 190, 204, 215, 235, 257, 278, 289, 404, 407, 414, 416, 436, 440, 443, 448, 540, 542, 544, 552, 563, 566, 568, 571, 577, 580, 615, 620, 699, 758, 823, 832, 887, 897, 911, 913, 924, 926, 987, 1006, 1063, 1080, 1146, 1180, 1215, 1231, 1234, 1239, 1254, 1261, 1291, 1296, 1311, 1316, 1351, 1369, 2691, 2697, 2924, 3016, 3208, 3258], "ζ = 1/2": [31, 38, 50, 56, 60, 65, 75, 79, 87, 90, 91, 97, 107, 110, 114, 123, 138, 159, 162, 183, 184, 206, 209, 238, 253, 282, 288, 404, 407, 416, 417, 433, 438, 443, 448, 540, 542, 545, 552, 565, 566, 572, 573, 576, 576, 615, 621, 699, 758, 823, 832, 888, 894, 914, 914, 923, 926, 987, 1006, 1065, 1084, 1139, 1184, 1223, 1225, 1231, 1240, 1252, 1264, 1296, 1299, 1310, 1313, 1352, 1365, 2691, 2697, 2930, 3014, 3208, 3257]}, "(0, 0, ζ)": {"ζ = 0": [0, 0, 0, 49, 50, 60, 64, 71, 77, 87, 101, 102, 106, 115, 118, 123, 150, 158, 169, 170, 183, 211, 220, 240, 254, 266, 301, 404, 404, 412, 413, 432, 440, 441, 447, 540, 542, 544, 547, 557, 565, 568, 571, 579, 581, 618, 620, 699, 757, 826, 833, 890, 900, 911, 912, 922, 926, 1006, 1006, 1056, 1061, 1154, 1163, 1180, 1212, 1236, 1240, 1254, 1258, 1293, 1297, 1310, 1316, 1372, 1373, 2690, 2693, 2918, 2935, 3208, 3227], "ζ = 1/4*": [19, 25, 32, 50, 54, 59, 65, 72, 78, 85, 96, 101, 104, 117, 121, 124, 146, 161, 162, 170, 180, 214, 219, 237, 255, 269, 301, 403, 404, 412, 413, 433, 438, 439, 449, 540, 542, 543, 546, 557, 565, 567, 571, 579, 581, 617, 621, 699, 758, 826, 832, 889, 901, 910, 913, 920, 927, 1003, 1009, 1056, 1062, 1154, 1163, 1184, 1206, 1237, 1239, 1254, 1258, 1290, 1299, 1311, 1316, 1371, 1374, 2690, 2693, 2920, 2932, 3209, 3225], "ζ = 1/2": [30, 36, 47, 51, 54, 60, 69, 70, 81, 84, 88, 96, 104, 118, 120, 130, 145, 148, 164, 171, 180, 212, 227, 231, 256, 271, 300, 403, 404, 412, 413, 436, 437, 437, 451, 541, 542, 544, 544, 558, 565, 566, 571, 580, 580, 617, 621, 699, 758, 826, 832, 889, 902, 911, 914, 918, 928, 1001, 1010, 1057, 1062, 1154, 1163, 1192, 1196, 1237, 1240, 1255, 1258, 1288, 1300, 1312, 1316, 1371, 1375, 2690, 2693, 2925, 2926, 3210, 3223]}}, "density_of_states": {"bin_width_cm-1": 200, "percent_of_modes": [26, 8, 22, 5, 12, 7, 13, 0, 0, 0, 0, 0, 0, 2, 2, 0, 2]}, "mean_frequency_cm-1": 765, "mean_frequency_by_element_cm-1": {"Ca": 224, "H": 1597, "S": 677, "O": 508}, "debye_temperature_of_the_mean_frequency_K": 1467, "widest_gap_cm-1": 1298, "branch_groups": [{"branches": 27, "range_cm-1": [0, 311], "kinetic_energy_percent": {"O": 73, "S": 15, "Ca": 11}}, {"branches": 8, "range_cm-1": [397, 461], "kinetic_energy_percent": {"O": 93}}, {"branches": 10, "range_cm-1": [535, 589], "kinetic_energy_percent": {"O": 73, "S": 22}}, {"branches": 2, "range_cm-1": [614, 626], "kinetic_energy_percent": {"O": 74, "S": 19}}, {"branches": 1, "range_cm-1": [698, 720], "kinetic_energy_percent": {"H": 86, "O": 13}}, {"branches": 1, "range_cm-1": [754, 759], "kinetic_energy_percent": {"H": 87, "O": 12}}, {"branches": 2, "range_cm-1": [823, 839], "kinetic_energy_percent": {"H": 90}}, {"branches": 6, "range_cm-1": [882, 929], "kinetic_energy_percent": {"O": 54, "H": 32, "S": 14}}, {"branches": 2, "range_cm-1": [978, 1021], "kinetic_energy_percent": {"O": 62, "S": 37}}, {"branches": 2, "range_cm-1": [1051, 1093], "kinetic_energy_percent": {"O": 76, "S": 22}}, {"branches": 12, "range_cm-1": [1139, 1327], "kinetic_energy_percent": {"H": 40, "O": 38, "S": 22}}, {"branches": 2, "range_cm-1": [1350, 1388], "kinetic_energy_percent": {"H": 36, "S": 33, "O": 31}}, {"branches": 2, "range_cm-1": [2686, 2795], "kinetic_energy_percent": {"H": 93}}, {"branches": 2, "range_cm-1": [2904, 3020], "kinetic_energy_percent": {"H": 93}}, {"branches": 2, "range_cm-1": [3207, 3258], "kinetic_energy_percent": {"H": 94}}], "zero_point_energy_meV_per_atom": 142.2, "vibrational_free_energy_meV_per_atom": {"50 K": 142, "100 K": 140, "200 K": 131, "298 K": 117, "600 K": 48, "1000 K": -88}, "vibrational_entropy_J_per_K_mol_atoms": {"50 K": 2.3, "100 K": 5.8, "200 K": 11.4, "298 K": 16.1, "600 K": 27.3, "1000 K": 37.7}, "isochoric_heat_capacity_J_per_K_mol_atoms": {"50 K": 3.6, "100 K": 6.4, "200 K": 10.2, "298 K": 13.2, "600 K": 18.8, "1000 K": 21.7}, "isochoric_specific_heat_at_298_K_J_per_g_K": 0.83, "mean_on_site_force_constant_N_per_m": {"Ca": 146, "H": 206, "S": 1296, "O": 431}, "rms_displacement_along_one_axis_at_298_K_Å": {"Ca": 0.136, "H": 0.205, "S": 0.144, "O": 0.181}, "rms_displacement_along_one_axis_at_0_K_Å": {"Ca": 0.054, "H": 0.134, "S": 0.053, "O": 0.075}, "rms_displacement_by_axis_at_298_K_Å": {"Ca": {"a": 0.135, "b": 0.12, "c": 0.137}, "H": {"a": 0.211, "b": 0.179, "c": 0.223}, "S": {"a": 0.146, "b": 0.122, "c": 0.159}, "O": {"a": 0.182, "b": 0.165, "c": 0.191}}}, "ground_state": {"method": "r²SCAN+rVV10", "program": "dft", "energy_above_hull_meV_per_atom": 4, "magnetic_order": "none"}, "notes_on_the_results": {"notes": ["For the interpolation, each force constant, apart from the dipoles' part, which is summed by Ewald's method, is shared among its pair's periodic images, with weights that fall as the seventh power of their distance, and the shares are then adjusted to meet Born and Huang's conditions of rotational invariance and zero stress. That leaves the modes at the superlattice's own wavevectors as they were calculated.", "Calculated apart, the lowest mode is 20 cm⁻¹ at q = (1/4, 1/4, −1/4), where the interpolation gives 20, and 17 cm⁻¹ at q = (1/6, 0, 1/6), where the interpolation gives 18.", "The zone's boundary is listed only where a wave doubles the cell. The softest mode there has 59% of its kinetic energy on O, 27% on S and 12% on Ca. O moves furthest.", "The displacements are rough, since they rest on long waves that slide layers, chains or molecules past one another.", "The dispersion's lines are in the reciprocal axes of the conventional cell, and run from Γ up to the wave that doubles the primitive cell. A point with * is interpolated, which is least sure for the lowest branches, and can make a real mode imaginary, or an imaginary one real. At ζ = 0 the longitudinal modes have their shift for that direction.", "The remaining notes are on the crystal's structure and ground state.", "Learned potentials relaxed some other structures of this formula and put them higher, and DFT didn't calculate them, so one may still be lower."]}, "run_times": {"this_property": ["r²SCAN+rVV10 single point, 463 runs: from 4 s (27 atoms, 32 k-points) to 60 s (162 atoms, 9 k-points) on 16 vCPUs (AMD EPYC), summing to 2.3 h.", "r²SCAN DFPT permittivity and Born charges with their ground state (27 atoms, 32 k-points, further k-points of its own for the field's response): 19 s on 16 vCPUs (AMD EPYC).", "phonopy, phonon spectrum and thermal properties from given force constants (27 atoms): 22 s on 4 vCPUs (AMD EPYC).", "phonopy, phonon spectrum and thermal properties from given force constants (27 atoms): 2.2 min on 1 vCPU (Intel Xeon).", "phonopy, phonon density of states from given force constants (27 atoms): 45 s on 1 vCPU (Intel Xeon).", "phonopy, phonon dispersion from given force constants (27 atoms): 1 s on 1 vCPU (Intel Xeon).", "Together these used 36 vCPU-hours."]}}